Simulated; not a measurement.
{"formula": "HfSiO4", "space_group": "I4_1/amd", "property": "point defect", "of": {"defect": "interstitial H"}, "method": {"name": "HSE06 supercell at one k-point, with the atoms relaxed from where r²SCAN left them after a search in PBEsol, and corrected for its size, with r²SCAN's changes of energy in a larger supercell of 252 atoms", "program": "VASP 6.6.1, with our DFT code for the band gap and the permittivities, and pydefect 0.10.1 for the correction", "known_error": "Hydrogen's levels were 0.09 eV from measured ones on average in eight semiconductors, though in wide gaps it came out deep where a shallow state is also seen; those tests had no larger supercell and no relaxation in the hybrid."}, "notes": ["Charges from +1 to −1 were calculated, in a supercell of 96 atoms whose images lie 11.1 Å apart. There, at one mean-value k-point, away from Γ, VASP relaxed twelve defect structures with PBEsol, and then, with r²SCAN, the best at each charge that the defect held. A relaxation stops, often at its first step in the second functional, once it is predicted to gain under 4 meV more in the first or 8 meV in the second, and that gain is counted. One that runs out of steps may have up to 50 meV left. The size correction (after Kumagai and Oba) uses a static permittivity of 11.6.", "Only its likeliest places were calculated, so a lower one may have been missed. Only the nearest neighbours are listed, so longer bonds may be left out.", "The remaining notes are on the crystal's structure and ground state.", "The gap in r²SCAN is typically 20 to 30% too narrow, by our tests."], "caution": "Some of these results are doubtful; see the notes after them.", "structure": {"origin_choice": 2, "cell": {"a": 6.582, "c": 5.971}, "sites": [["Hf", "4a", 0, 0.75, 0.125], ["Si", "4b", 0, 0.25, 0.375], ["O", "16h", 0, 0.0654, 0.1949]], "relaxed_in": "r²SCAN", "starting_structure": "a measured one from the Crystallography Open Database"}, "values": {"host_band_gap_eV": 7.23, "stable_charges": [1, -1], "transition_levels": [{"charges": "+1/-1", "above_valence_band_eV": 4.69, "below_conduction_band_eV": 2.54}]}, "ground_state": {"method": "r²SCAN", "program": "our DFT code", "energy_above_hull_meV_per_atom": 0, "magnetic_order": "none"}, "notes_on_the_results": {"notes": ["VASP then relaxed the perfect cell and three of the defect's structures in HSE06, on the same lattice. The perfect cell's atoms moved by up to 0.01 Å, which gained 0.01 eV, and the defect's structures were given the same moves beforehand. The valence-band top is the perfect cell's highest level, moved by r²SCAN's step from its k-point to the true top. The gap of 7.23 eV is HSE06's by our DFT code on r²SCAN's structure, less the 0.01 eV by which relaxing narrowed it at the cell's k-point. These values leave out spin–orbit coupling, which hardly changes the ground state's gap.", "With r²SCAN, VASP also relaxed the states that are stable or nearly so in a larger supercell, of 252 atoms whose images lie 14.5 Å apart, and corrected them likewise. That changed their energies by 0.00 eV at +1, −0.01 eV at 0 and −0.02 eV at −1. HSE06 wasn't run in that cell, and its energies at those charges are given the same changes.", "As the Fermi level rises through the gap, the defect's charge goes from +1 to −1. (+1/−1) lies 4.69 eV above the valence-band top and 2.54 eV below the conduction-band bottom. It takes more than one electron at once (negative U), and there the charge 0 lies 1.41 eV higher.", "Counting from the valence-band top, the study from r²SCAN's energies, in HSE06's gap of 7.24 eV on r²SCAN's structure, has (+1/−1) at 4.61 eV.", "At a charge of +1, it has 1 O at 1.01 Å. At a charge of −1, it has 2 Si at 1.61 Å.", "The defect's own relaxation in HSE06 gained 0.02 eV at +1, 0.01 eV at 0 and 0.01 eV at −1.", "From H₂ gas at 1000 K and 1 bar, whatever else that would form, H⁺ costs −1.93 eV with the Fermi level at the valence-band top.", "HSE06 often makes so wide a gap too narrow, by a few tenths of an eV or, in the widest, by over 2 eV, so levels may lie further from one edge or both than is given, and one just inside the true gap may be missed."]}, "run_times": {"this_property": ["Our DFT code, r²SCAN single point (12 atoms, 4×4×4 k-mesh): 4 s on 4 vCPUs (AMD EPYC 9R45).", "Our DFT code, HSE06 single point with band energies (12 atoms, 45 k-points, bands at 6 k-points): 41 s on 16 vCPUs (AMD EPYC).", "Our DFT code, r²SCAN single point with band energies (12 atoms, 192 k-points, bands at 4 k-points): 10 s on 4 vCPUs (AMD EPYC).", "Our DFT code, r²SCAN DFPT Γ-point phonons, permittivity and Born charges with their ground state (12 atoms, 4×4×4 k-mesh, further k-points of its own for the field's response): 31 s on 4 vCPUs (AMD EPYC 9R45).", "pydefect, finite-size charge corrections, 16 runs: 2 to 3 s each on 4 vCPUs, summing to 42 s.", "Its runs, timed or not, include those on the perfect crystal, and the semilocal search for the defect's structures."]}}